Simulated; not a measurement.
{"formula": "ScI2Cl", "space_group": "C2/m", "property": "relaxed structure and formation energy", "method": {"name": "r²SCAN+rVV10", "program": "our DFT code", "known_error": "On layered crystals in our tests, it missed measured formation enthalpies by 0.08 eV per atom and volumes by 1.9% on average. Its competing phases and elements may have used any of our builds. Put on one zero, their energies agreed within 0.13 meV per atom in nine of ten, but about one magnetic run in fifty ended in another state."}, "notes": ["A learned potential took the relaxation's first steps, and DFT finished it. No distortion of lower symmetry was looked for, except any that an order of spins or orbitals brings, so the crystal may be unstable against one.", "The values with spin–orbit coupling rest on a further run, with no atom moved. All the others leave it out. In our tests on six compounds, our DFT code and VASP differed by 0.01 eV per atom on average in the coupling's effect on the formation energy.", "The hull is built from a list of measured and predicted phases of these elements, in the same method. Most of those were relaxed by a learned potential and then loosely by DFT, which in a few left the potential's cell as it was.", "In our tests the cohesive energies of 22 transition metals missed by 0.4 eV per atom on average, and a compound carries its elements' errors in proportion.", "The formation energy is relative to hcp Sc (ferromagnetic in r²SCAN+rVV10, unlike the real metal; the moments lower that metal by about 40 meV per Sc atom), solid I₂ and Cl₂ molecules.", "Our list of phases has no other structure of this formula, so none was compared.", "The gap of a halide in r²SCAN+rVV10 is typically 25 to 35% too narrow, by our tests.", "With spin–orbit coupling a gap in r²SCAN+rVV10 is usually too narrow, so it needn't be nearer the real one than the gap without."], "structure": {"cell": {"a": 7.13, "b": 11.706, "c": 7.163, "beta": 108.24}, "sites": [["Sc", "4g", 0, 0.1588, 0], ["I", "8j", 0.2488, 0.1716, 0.7532], ["Cl", "4i", 0.1934, 0, 0.2057]], "relaxed_in": "r²SCAN+rVV10", "before_relaxation": {"source": "a calculated one, made by putting other elements into a structure from the Materials Project or the Crystallography Open Database and relaxing it with the learned potential PET-OMat", "space_group": "C2/m", "cell": {"a": 7.319, "b": 11.9, "c": 8.085, "beta": 106.69}, "sites": [["Sc", "4g", 0, 0.1593, 0], ["I", "8j", 0.2482, 0.1781, 0.7794], ["Cl", "4i", 0.1795, 0, 0.1796]]}}, "values": {"formation_energy_eV_per_atom": -1.774, "energy_above_hull_meV_per_atom": 21, "cohesive_energy_eV_per_atom": 3.88, "band_gap_eV": 2.29, "gap_is_direct": true, "least_direct_gap_eV": 2.29, "density_g_per_cm3": 3.91, "volume_Å3_per_atom": 35.48, "magnetic_order": "none", "formation_energy_with_spin_orbit_eV_per_atom": -1.762, "band_gap_with_spin_orbit_eV": 2.17, "least_direct_gap_with_spin_orbit_eV": 2.17, "dimensions_of_bonding": 2, "is_polar": false, "nearest_neighbours_Å": {"Sc–Cl": 2.5, "Sc–I": 2.87}, "neighbours": {"Sc": "2 Cl at 2.50 Å (84° apart) and 4 I (2 at 2.87 and 2 at 2.88 Å) [ScCl₂I₄ octahedron, angles 84 to 94°]", "I": "2 Sc at 2.87 and 2.88 Å (92° apart)", "Cl": "2 Sc at 2.50 Å (96° apart)"}, "shortest_distances_of_other_pairs_Å": {"Sc–Sc": 3.72}, "lowest_mixture_of_other_formulas": [{"formula": "ScI3", "space_group": "R-3", "share_of_atoms": 0.667, "formation_energy_eV_per_atom": -1.437, "structure_is_by_analogy": true}, {"formula": "ScCl3", "space_group": "R-3", "share_of_atoms": 0.333, "formation_energy_eV_per_atom": -2.51, "structure_is_from": "the Materials Project"}], "energy_above_that_mixture_meV_per_atom": 21}, "notes_on_the_results": {"notes": ["Through its 4 I and 2 Cl, Sc shares edges with 3 Sc.", "The strongest bonds, judged by their lengths, form layers, and the shortest contact between those is I–I at 4.07 Å.", "No moments survive from a start with parallel spins.", "The band gap is direct, at the zone-boundary point k = (0, 1, 0). Here k is in the reciprocal axes of the conventional cell."]}, "run_times": {"relaxation_and_ground_state": ["Our DFT code, r²SCAN+rVV10 single point, 2 runs (8 atoms): 10 s (30 k-points, spin-polarised) and 10 s (3×3×3 k-mesh) on 4 vCPUs.", "Our DFT code, r²SCAN+rVV10 relaxation (8 atoms, 30 k-points, 7 steps): 17 s on 4 vCPUs (AMD EPYC).", "Our DFT code, r²SCAN+rVV10 relaxation (8 atoms, 160 k-points, 2 steps): 8 s on 16 vCPUs (AMD EPYC).", "Our DFT code, r²SCAN+rVV10 single point with band energies (8 atoms, 32 k-points, bands at 78 k-points): 10 s on 16 vCPUs (AMD EPYC).", "Our DFT code, r²SCAN+rVV10 single point with band energies (8 atoms, 32 k-points, bands at 15 k-points): 10 s on 4 vCPUs (AMD EPYC).", "Our DFT code, r²SCAN+rVV10+SOC single point with band energies, 2 runs (8 atoms, 3×3×3 k-mesh): 8 s (bands at 11 k-points) and 9 s (with a search for the band edges over many further k-points) on 16 vCPUs (AMD EPYC).", "Together these used 12 vCPU-minutes."]}}